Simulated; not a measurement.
{"formula": "Fr2TiTe3O12", "space_group": "R-3m", "property": "spin–orbit splittings at the band edges", "method": {"name": "r²SCAN with spin–orbit coupling", "program": "dft", "known_error": "In our tests on 11 semiconductors with no atom heavier than tellurium, r²SCAN's split-off energies were typically 5% under the measured ones (in Carrier and Wei, arXiv:cond-mat/0403409), while its gaps are usually too narrow, and its spin splittings have had only one test against measurement (Sakano et al., arXiv:1205.3005)."}, "notes": ["The bands, and so the gap, were made self-consistent with spin–orbit coupling, with no atom moved.", "The crystal has an inversion, which with time reversal keeps every level twofold, so no band's spins are split.", "Coordinates of k are in the reciprocal axes of the conventional cell.", "The remaining notes are on the crystal's structure and ground state.", "Nearly all the compounds of Fr from which the hull is built are copies of like elements' compounds, so a missing competing phase is likelier than usual.", "The gap in r²SCAN is typically 20 to 30% too narrow, by our tests."], "structure": {"cell": {"a": 7.235, "c": 17.636}, "sites": [["Fr", "6c", 0, 0, 0.3709], ["Ti", "3a", 0, 0, 0], ["Te", "9d", 0.5, 0, 0.5], ["O", "18h", 0.1269, 0.8731, 0.9358], ["O", "18h", 0.1298, 0.8702, 0.1917]], "relaxed_in": "r²SCAN", "starting_structure": "a guess, made by putting other elements into another crystal's structure, with its cell estimated from like compounds, by learned potentials and a fit to DFT's volumes"}, "values": {"r²SCAN_gap_without_the_coupling_eV": 2.27, "r²SCAN_gap_with_the_coupling_eV": 2.27, "valence_top_at": "near k = (0.25, 0.01, 1.36)", "conduction_bottom_at": "Γ", "valence_spin_splitting_meV": 0, "valence_spin_splitting_coefficient_α_eV_Å": 0, "conduction_spin_splitting_meV": 0, "conduction_spin_splitting_coefficient_α_eV_Å": 0}, "ground_state": {"method": "r²SCAN", "program": "dft", "energy_above_hull_meV_per_atom": 0, "magnetic_order": "none"}, "notes_on_the_results": {"notes": ["Without the coupling, neither edge is a threefold level that lies clear of the other bands, so no split-off energy is given."]}, "run_times": {"this_property": ["r²SCAN+SOC single point with band energies (18 atoms, 50 k-points, with a search for the band edges over many further k-points): 4.3 min on 16 vCPUs (Intel Xeon)."]}}